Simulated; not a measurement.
{"formula": "Sc3NiIn5", "space_group": "P-62m", "property": "electric field gradients and quadrupole couplings", "method": {"name": "r²SCAN", "program": "our DFT code", "known_error": "In our tests on 74 crystals, 83 quadrupole couplings of various elements lay typically 10% from the measured ones, and within 25% four times in five, though small ones can be far off."}, "notes": ["The gradients are for atoms at rest. Vzz is the tensor's principal value of largest size. A coupling is the size of eQVzz/h, for the isotope's tabulated quadrupole moment Q (Stone, IAEA, INDC(NDS)-0833, 2021). A site's number counts its element's sites in the structure's order.", "Spin–orbit coupling is left out, which can move the gradients at and beside In. In our tests it moved some heavy elements' by next to nothing, and Bi's in Bi₂Se₃ by over half.", "The gradient at Ni is less sure than the known error says. In our repeats of gradients over 0.3 × 10²¹ V/m² that passed our other checks, our DFT code's and VASP's sizes differed by over a quarter at 17 of 48 sites of Ni and 12 of 44 of Ir, against 4% of all others."], "caution": "Some of these results are doubtful; see the notes after them.", "values": {"sites": {"Sc": {"Vzz_1e21_V_per_m2": -0.82, "asymmetry": 0.47, "isotope": "45Sc", "quadrupole_coupling_size_MHz": 4.35, "highest_NQR_line_MHz": 0.91}, "Ni": {"Vzz_1e21_V_per_m2": 1.59, "asymmetry": 0.0, "isotope": "61Ni", "quadrupole_coupling_size_MHz": 6.21, "highest_NQR_line_MHz": 3.11}, "In1": {"Vzz_1e21_V_per_m2": -9.24, "asymmetry": 0.0, "Vzz_axis": "along c", "isotope": "115In", "quadrupole_coupling_size_MHz": 173, "highest_NQR_line_MHz": 28.8}, "In2": {"Vzz_1e21_V_per_m2": -8.33, "asymmetry": 0.53, "Vzz_axis": "along c", "isotope": "115In", "quadrupole_coupling_size_MHz": 156, "highest_NQR_line_MHz": 25.3}}}, "structure": {"cell": {"a": 7.287, "c": 4.146}, "sites": [["Sc", "3f", 0.3869, 0, 0], ["Ni", "1a", 0, 0, 0], ["In", "2d", "1/3", "2/3", 0.5], ["In", "3g", 0.7607, 0, 0.5]], "relaxed_in": "r²SCAN", "starting_structure": "a guess, made by putting other elements into a known structure and scaling its cell"}, "ground_state": {"method": "r²SCAN", "program": "our DFT code", "energy_above_hull_meV_per_atom": 40, "magnetic_order": "none"}, "notes_on_the_results": {"notes": ["By Löwdin's projections, In1's p orbital along the axis of Vzz holds 1.02 electrons, and the two across it 0.81 each on average; In2's p orbital along the axis of Vzz holds 0.96 electrons, and the two across it 0.75 each on average. These counts move charge from anions to cations, so they compare only between sites with like neighbours, and to about 0.03 electron. In our tests such counts followed large changes of a gradient, but not always those of about 10%.", "At Sc and Ni, a coarser mesh of k-points may change the gradient by up to a quarter, or by 0.04 × 10²¹ V/m² where it is small."]}, "run_times": {"this_property": ["Our DFT code, r²SCAN single point with electric field gradients (9 atoms, 2,420 k-points): 20 s on 16 vCPUs (AMD EPYC).", "Our DFT code, r²SCAN single point with electric field gradients (9 atoms, 1,215 k-points): 39 s on 4 vCPUs (AMD EPYC).", "Our DFT code, r²SCAN single point (9 atoms, 588 k-points): 35 s on 4 vCPUs (Intel Xeon).", "Together these used 10 vCPU-minutes."]}}